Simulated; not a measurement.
{"formula": "La2Zr2O7", "space_group": "C2/m", "property": "refractive index and optical absorption", "method": {"name": "r²SCAN by independent particles, moved to HSE06's gap, without excitons, local fields, phonons or spin–orbit coupling", "program": "dft", "known_error": "In our tests on 54 crystals with direct gaps over 1.2 eV, it missed the refractive index measured below the gap by 3% on average, while Abbe numbers were about a quarter too high, and absorption near the edge was often only half the measured."}, "notes": ["r²SCAN misplaces the f levels of La, so the transitions from or to them are unreliable.", "The remaining notes are on the crystal's structure and ground state.", "The gap in r²SCAN is typically 20 to 30% too narrow, by our tests."], "structure": {"cell": {"a": 7.189, "b": 10.04, "c": 5.651, "beta": 100.51}, "sites": [["La", "4g", 0, 0.3072, 0], ["Zr", "4i", 0.2531, 0, 0.4023], ["O", "2c", 0, 0, 0.5], ["O", "4i", 0.4412, 0, 0.7195], ["O", "8j", 0.2327, 0.1642, 0.2057]], "relaxed_in": "r²SCAN", "starting_structure": "a calculated one from the Alexandria database"}, "values": {"refractive_index_at_long_wavelengths": 1.86, "electronic_permittivity": 3.44, "refractive_index_at_589_nm": 1.89, "refractive_index_at_589_nm_by_polarisation": {"perpendicular to the ab plane": 1.87, "along b": 1.89, "along a": 1.9}, "birefringence_at_long_wavelengths": 0.031, "birefringence_at_589_nm": 0.033, "abbe_number": 40, "onset_of_direct_absorption_at_1_per_μm_eV": 6.23, "onset_above_band_gap_eV": 0.6, "onset_of_direct_absorption_at_10_per_μm_eV": 6.57, "direct_absorption_at_589_nm_per_μm": 0, "efficiency_of_an_ideal_solar_cell_0.5_μm_thick_by_direct_absorption_percent": 0.0}, "ground_state": {"method": "r²SCAN", "program": "dft", "energy_above_hull_meV_per_atom": 156, "magnetic_order": "none"}, "notes_on_the_results": {"notes": ["Every transition is moved up by 1.04 eV, which makes the least direct gap 5.74 eV, as in HSE06. The band gap in HSE06 is 5.64 eV, and without phonons nothing is absorbed between the two.", "The transition across r²SCAN's least direct gap, at Γ, is weak: its Kane energy 2|p|²/m is 0.22 eV, as a mean over polarisations. The first transition at that point whose mean Kane energy is 1 eV or more lies 1.21 eV higher.", "Direct absorption that is under 1 per μm, but can still matter in a thick piece, begins at the least direct gap of 5.74 eV.", "Some polarisation reaches 1 per μm at 6.11 eV, and at 6.45 eV all of them do, a spread of 0.34 eV. The first polarisation lies at 28° from c and the last at 34° from c, 61° apart.", "Up to 13 eV, the mean ε₂, smoothed, has peaks of 5.0 at 7.4 eV and 5.4 at 10.1 eV.", "The onsets share the error of HSE06's gap. In our tests on crystals other than halides to which it gave 4 to 6 eV, HSE06 missed 14 measured band gaps by 0.4 eV on average, nearly always too narrow, and 28 edges of absorption by as much, either way.", "The remaining notes are on the crystal's structure and ground state.", "The crystal lies 156 meV per atom above another structure of this formula, a measured one (COD 2002248) in space group Fd-3m."]}, "run_times": {"this_property": ["HSE06 single point with band energies (11 atoms, 30 k-points, bands at 6 k-points): 14 s on 16 vCPUs (AMD EPYC).", "r²SCAN single point with independent-particle optics, 2 runs (11 atoms, 80 k-points): 10 s (1 k-point for the optics, 59 empty bands) and 2.7 min (74 empty bands) on 4 vCPUs (AMD EPYC).", "Together these used 15 vCPU-minutes."]}}